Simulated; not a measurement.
{"material": "amorphous P₀.₉Ti₀.₁O₂.₄₅ on Ge₇Sn", "family": "amorphous insulators on silicon, germanium and other cubic channels", "design": {"channel": "Ge7Sn", "host": "P", "guest": "Ti", "share": 0.1, "nitrogen": 0}, "what": "one cell of amorphous P₀.₉Ti₀.₁O₂.₄₅", "formula": "Ti3O76P28", "method": "Quenched from the melt with the learned potential PET-MAD, which also gave the vibrations, and relaxed with its cell in r²SCAN (our DFT code). The gap with vibrations is from one snapshot, so its difference from the gap at rest is noisy. A gap is at Γ. It passes over one filled level for every 20 anions, and up to as many empty ones that are spread over fewer than ten atoms. The optical permittivity is from r²SCAN in VASP.", "check_against_measurements": {"summary": "This method failed its check, against internal photoemission from one group on 12 channels and photoemission from seven groups on silicon. Between channels, a change in the insulator's conduction edge over the channel's valence edge was 0.68 eV off (root mean square), where 0.5 was allowed and predicting no change gives 0.70. A change of insulator was 0.69 eV off for electrons, against 0.64, and 0.87 for holes, against 0.92. Without silica, both were about twice as far off as predicting no change. Against internal photoemission, the conduction edges of insulators other than silica lay 0.5 eV too low on silicon, on average, and 0.5 eV too high on germanium. Barriers for holes were 0.7 eV too high on average, and Al₂O₃'s and HfO₂'s on silicon 0.9 to 2.3 eV too high. Nine of the alloy channels weren't compared, SiGe among them. The channel's gap, which the barrier for electrons subtracts, is unchecked, as are the density, the permittivity and the bonds.", "properties": {}}, "caveats": ["By our own rule, a cell is partly crystallised if its cations' strongest Bragg peak is over half a perfect crystal's. Glassy ones have 0.15 to 0.4 of it, and some lie between.", "The hybrid's gaps of these glasses can miss those of real films by about 2 eV either way. Silica's is 9.9 eV against a measured 8.9 (Afanas'ev and Stesmans, 2000)."], "quench_ps": 13.8, "partly_crystallised": false, "density_g_cm3": 2.01, "optical_permittivity_zz": 2.168, "gap_ev": {"r2scan": 3.548, "hse06": 4.881, "dielectric_dependent_pbe0": 7.916, "dielectric_dependent_pbe0_with_vibrations": 7.846}, "cations": {"P": {"anions_around": 4.0, "median_bond_angstrom": 1.565}, "Ti": {"anions_around": 5.667, "median_bond_angstrom": 1.94}}, "largest_force_left_ev_angstrom": 0.035, "structure_from_learned_potential": {"lattice_angstrom": [[13.057, 0.0, 0.0], [0.0, 13.057, 0.0], [0.0, 0.0, 13.057]], "sites_fractional": [["P", 0.8561, 0.0429, 0.5931], ["O", 0.9638, 0.2698, 0.459], ["O", 0.2305, 0.7673, 0.2704], ["P", 0.923, 0.9627, 0.0939], ["O", 0.0157, 0.713, 0.7217], ["O", 0.3757, 0.577, 0.9538], ["O", 0.3909, 0.1024, 0.1908], ["O", 0.9066, 0.6572, 0.1817], ["O", 0.8214, 0.9617, 0.6595], ["O", 0.9918, 0.8987, 0.0108], ["O", 0.1674, 0.6737, 0.9387], ["O", 0.9287, 0.8656, 0.379], ["O", 0.0624, 0.5312, 0.2215], ["O", 0.2504, 0.5696, 0.6016], ["Ti", 0.8959, 0.776, 0.2704], ["P", 0.0967, 0.0441, 0.228], ["O", 0.0907, 0.3962, 0.5331], ["O", 0.5731, 0.4532, 0.9527], ["P", 0.8523, 0.2184, 0.7407], ["P", 0.3723, 0.5644, 0.0648], ["O", 0.2946, 0.8035, 0.8435], ["P", 0.0867, 0.2956, 0.4859], ["P", 0.2077, 0.789, 0.9094], ["O", 0.6299, 0.2387, 0.2192], ["O", 0.0079, 0.843, 0.5765], ["O", 0.1206, 0.3187, 0.3558], ["O", 0.4265, 0.9281, 0.2743], ["P", 0.7514, 0.6982, 0.433], ["O", 0.3229, 0.4413, 0.2902], ["O", 0.2183, 0.8079, 0.0343], ["O", 0.8678, 0.4195, 0.366], ["O", 0.6341, 0.7078, 0.6748], ["P", 0.7628, 0.1528, 0.4199], ["P", 0.2291, 0.7922, 0.3786], ["O", 0.1087, 0.8476, 0.8732], ["O", 0.5945, 0.9705, 0.6119], ["O", 0.6903, 0.6003, 0.8728], ["O", 0.6871, 0.5966, 0.4089], ["O", 0.7636, 0.2936, 0.687], ["P", 0.003, 0.9077, 0.8904], ["P", 0.3097, 0.3938, 0.1911], ["O", 0.828, 0.6921, 0.7471], ["P", 0.1972, 0.6547, 0.5568], ["P", 0.0576, 0.7502, 0.6175], ["P", 0.5833, 0.7301, 0.5722], ["O", 0.8634, 0.4041, 0.5584], ["O", 0.6033, 0.4932, 0.7549], ["P", 0.1688, 0.2583, 0.2721], ["O", 0.1457, 0.8584, 0.4263], ["O", 0.1035, 0.1733, 0.2266], ["Ti", 0.7201, 0.5989, 0.7204], ["P", 0.3805, 0.2003, 0.255], ["P", 0.6143, 0.5115, 0.8688], ["O", 0.0266, 0.7144, 0.2991], ["P", 0.387, 0.9486, 0.3917], ["O", 0.1796, 0.7578, 0.6286], ["O", 0.5645, 0.0557, 0.2575], ["O", 0.4895, 0.9452, 0.4515], ["O", 0.6641, 0.7678, 0.4909], ["O", 0.0802, 0.6944, 0.1135], ["O", 0.3253, 0.0411, 0.3955], ["O", 0.922, 0.8304, 0.8413], ["O", 0.0063, 0.0354, 0.1478], ["O", 0.3899, 0.9612, 0.619], ["O", 0.3354, 0.8431, 0.4162], ["O", 0.7651, 0.7475, 0.3276], ["O", 0.5816, 0.4407, 0.4651], ["O", 0.4948, 0.8029, 0.5796], ["O", 0.9478, 0.0302, 0.5217], ["P", 0.4717, 0.0043, 0.1949], ["O", 0.0705, 0.6522, 0.5458], ["O", 0.2014, 0.3292, 0.1819], ["O", 0.8424, 0.6847, 0.4964], ["O", 0.778, 0.2681, 0.4571], ["O", 0.5415, 0.6258, 0.5277], ["O", 0.0558, 0.0236, 0.3344], ["O", 0.4933, 0.9662, 0.0942], ["O", 0.901, 0.877, 0.1723], ["O", 0.8224, 0.1189, 0.3329], ["O", 0.8392, 0.0191, 0.0492], ["O", 0.8221, 0.4812, 0.7293], ["O", 0.3195, 0.4444, 0.0865], ["O", 0.1939, 0.0023, 0.1939], ["O", 0.7002, 0.541, 0.5885], ["O", 0.8314, 0.1808, 0.8419], ["P", 0.5872, 0.1695, 0.2938], ["P", 0.4923, 0.9379, 0.5816], ["O", 0.7652, 0.0887, 0.5209], ["O", 0.4702, 0.2042, 0.3318], ["O", 0.6398, 0.1542, 0.4005], ["O", 0.2596, 0.6233, 0.1071], ["P", 0.0193, 0.633, 0.2114], ["O", 0.4473, 0.5818, 0.1448], ["P", 0.1822, 0.6933, 0.0587], ["P", 0.6254, 0.537, 0.4967], ["O", 0.9539, 0.6435, 0.8917], ["P", 0.8726, 0.3457, 0.4478], ["O", 0.1351, 0.1977, 0.5089], ["O", 0.2758, 0.2098, 0.311], ["O", 0.2368, 0.6907, 0.4496], ["O", 0.931, 0.3168, 0.7244], ["P", 0.9256, 0.7119, 0.8092], ["O", 0.0016, 0.0082, 0.8449], ["O", 0.3854, 0.2905, 0.1788], ["Ti", 0.0203, 0.9317, 0.4441], ["P", 0.8437, 0.3847, 0.6732], ["O", 0.8885, 0.1482, 0.6517]]}, "structure_after_r2scan": {"lattice_angstrom": [[12.588, -0.617, 0.593], [-0.617, 11.884, -0.413], [0.593, -0.413, 12.371]], "sites_fractional": [["P", 0.8057, 0.0054, 0.5906], ["O", 0.9727, 0.2372, 0.5249], ["O", 0.2191, 0.7957, 0.2117], ["P", 0.9187, 0.9705, 0.0923], ["O", 0.9957, 0.6889, 0.6923], ["O", 0.4396, 0.5925, 0.9589], ["O", 0.4274, 0.1076, 0.1677], ["O", 0.8919, 0.6421, 0.1397], ["O", 0.755, 0.9042, 0.6383], ["O", 0.9975, 0.9162, 0.9936], ["O", 0.1862, 0.7023, 0.8785], ["O", 0.9634, 0.8424, 0.3754], ["O", 0.0361, 0.4904, 0.1246], ["O", 0.2026, 0.5192, 0.4889], ["Ti", 0.9041, 0.7576, 0.2639], ["P", 0.0954, 0.0769, 0.2066], ["O", 0.1355, 0.293, 0.6323], ["O", 0.5563, 0.4638, 0.0349], ["P", 0.772, 0.1758, 0.7769], ["P", 0.3807, 0.6142, 0.0728], ["O", 0.3273, 0.8651, 0.8033], ["P", 0.0972, 0.2242, 0.5409], ["P", 0.2274, 0.8369, 0.8656], ["O", 0.6978, 0.3299, 0.2655], ["O", 0.0358, 0.8599, 0.5801], ["O", 0.1488, 0.2906, 0.4255], ["O", 0.52, 0.9571, 0.2544], ["P", 0.7498, 0.6681, 0.4569], ["O", 0.4265, 0.4887, 0.2984], ["O", 0.2265, 0.8461, 0.9999], ["O", 0.9457, 0.4172, 0.4307], ["O", 0.5966, 0.6971, 0.7055], ["P", 0.7595, 0.1466, 0.4243], ["P", 0.2382, 0.8131, 0.3259], ["O", 0.1282, 0.8922, 0.8353], ["O", 0.5302, 0.9773, 0.6495], ["O", 0.6435, 0.6329, 0.9212], ["O", 0.6885, 0.545, 0.4386], ["O", 0.711, 0.269, 0.7163], ["P", 0.014, 0.9426, 0.8701], ["P", 0.3619, 0.4326, 0.2176], ["O", 0.8039, 0.6934, 0.7649], ["P", 0.1738, 0.6323, 0.4821], ["P", 0.0548, 0.741, 0.5907], ["P", 0.5589, 0.7013, 0.5941], ["O", 0.8735, 0.3919, 0.6267], ["O", 0.5573, 0.4822, 0.8239], ["P", 0.1938, 0.2778, 0.3101], ["O", 0.1749, 0.8913, 0.4022], ["O", 0.1179, 0.2196, 0.2308], ["Ti", 0.6761, 0.5911, 0.7702], ["P", 0.4059, 0.2109, 0.2439], ["P", 0.5556, 0.5328, 0.9423], ["O", 0.0224, 0.6666, 0.2624], ["P", 0.4387, 0.9553, 0.3649], ["O", 0.1793, 0.7199, 0.5902], ["O", 0.6222, 0.1353, 0.1911], ["O", 0.5119, 0.923, 0.4482], ["O", 0.6508, 0.7394, 0.5059], ["O", 0.0779, 0.6936, 0.0648], ["O", 0.3918, 0.0633, 0.3787], ["O", 0.9341, 0.8551, 0.809], ["O", 0.9976, 0.0756, 0.1362], ["O", 0.3411, 0.9199, 0.5707], ["O", 0.3622, 0.8471, 0.3398], ["O", 0.7744, 0.7101, 0.3422], ["O", 0.5622, 0.3737, 0.4929], ["O", 0.4675, 0.7726, 0.5865], ["O", 0.9104, 0.0075, 0.5202], ["P", 0.5363, 0.0351, 0.1564], ["O", 0.0468, 0.654, 0.4874], ["O", 0.2388, 0.3927, 0.2651], ["O", 0.8355, 0.6748, 0.5282], ["O", 0.7912, 0.2656, 0.4873], ["O", 0.5192, 0.5768, 0.5531], ["O", 0.0547, 0.0405, 0.3179], ["O", 0.5522, 0.9825, 0.0494], ["O", 0.9133, 0.8808, 0.1755], ["O", 0.8338, 0.1148, 0.3335], ["O", 0.822, 0.006, 0.0575], ["O", 0.7795, 0.472, 0.7965], ["O", 0.3394, 0.4888, 0.114], ["O", 0.1935, 0.0403, 0.15], ["O", 0.6689, 0.4992, 0.6323], ["O", 0.7155, 0.1185, 0.8663], ["P", 0.6268, 0.2307, 0.2883], ["P", 0.4551, 0.915, 0.5804], ["O", 0.7276, 0.0639, 0.5171], ["O", 0.5, 0.2505, 0.3115], ["O", 0.6424, 0.1643, 0.3912], ["O", 0.2653, 0.6383, 0.0393], ["P", 0.0015, 0.6021, 0.1514], ["O", 0.427, 0.6929, 0.1528], ["P", 0.1861, 0.7163, 0.0079], ["P", 0.6078, 0.4842, 0.5305], ["O", 0.9504, 0.6668, 0.8918], ["P", 0.9029, 0.3348, 0.5072], ["O", 0.1112, 0.1022, 0.515], ["O", 0.295, 0.2069, 0.3119], ["O", 0.2305, 0.6924, 0.3814], ["O", 0.8638, 0.2824, 0.7995], ["P", 0.9151, 0.7192, 0.8012], ["O", 0.0116, 0.0574, 0.8412], ["O", 0.3964, 0.3097, 0.168], ["Ti", 0.0383, 0.9532, 0.4458], ["P", 0.8049, 0.366, 0.736], ["O", 0.8301, 0.1102, 0.6789]]}, "run_times": ["r²SCAN and HSE06 on the channel's crystal in our DFT code (8 atoms): 55 s on 16 vCPUs (Intel Xeon).", "melt, quench and vibrations of the glass with PET-MAD, 6 runs (107 atoms): 1,112 to 1,223 s each on 4 vCPUs (Intel Xeon).", "r²SCAN relaxation of the glass in our DFT code, 6 runs (107 atoms): 499 to 1,211 s each on 16 vCPUs (AMD EPYC, Intel Xeon).", "levels of the glass in our DFT code, once with HSE06 and twice with dielectric-dependent PBE0, 6 runs (107 atoms): 245 to 419 s each on 16 vCPUs (AMD EPYC, Intel Xeon).", "melt and quench of the insulator on the channel with PET-MAD, 10 runs (242 atoms): 540 to 1,627 s each on 16 vCPUs (AMD EPYC, Intel Xeon).", "r²SCAN relaxation of the stack in our DFT code, 10 runs (242 atoms): 403 to 957 s each on 16 vCPUs (AMD EPYC, Intel Xeon)."]}